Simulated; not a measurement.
{"formula": "Na2Cu2F7", "space_group": "Imma", "property": "magnetic ground state among collinear orders", "method": {"name": "r²SCAN", "program": "dft", "known_error": "On oxides and halides that come out as metals without a U in our tests, it told rightly whether a magnet has a net moment or is an antiferromagnet in 25 of 44, and gave moments to 32 of 38 that have no magnetic order. Its competing phases and elements may have used any of our builds. Put on one zero, their energies agreed within 0.13 meV per atom in nine of ten, but about one magnetic run in fifty ended in another state."}, "notes": ["The moments are spins alone, and a site's is that within a sphere whose radius is about 0.4 of its atom's shortest bond.", "A label such as Cu1 counts that element's sites, in the structure's order.", "Without a U, r²SCAN can turn an insulating oxide or halide with moments into a metal.", "r²SCAN can give a metal moments that are too large, or that the real one lacks, and can choose the wrong order."], "caution": "Some of these results are doubtful; see the notes after them.", "values": {"magnetic_order": "antiferromagnetic", "kind_of_order_is_decided_in_this_method": true, "net_moment_μB_per_formula_unit": 0.0, "site_moments_μB": {"Cu1": [0.96, -0.96], "Cu2": [1.02, -1.02], "F2": [0.09, -0.09], "F3": [0.11, -0.11, 0.03, -0.03]}, "list_of_orders": [{"order": "the ground state's order (spins opposed in half of the Cu1–Cu2 pairs at 3.59 Å, all of the Cu2–Cu2 pairs at 3.63 Å and all of the Cu1–Cu1 pairs at 5.03 Å)", "energy_meV_per_magnetic_atom": -7.4}, {"order": "spins opposed in half of the Cu1–Cu2 pairs at 3.59 Å, none of the Cu2–Cu2 pairs at 3.63 Å and all of the Cu1–Cu1 pairs at 5.03 Å", "energy_meV_per_magnetic_atom": -3.4}, {"order": "spins opposed in all of the Cu1–Cu2 pairs at 3.59 Å, none of the Cu2–Cu2 pairs at 3.63 Å and none of the Cu1–Cu1 pairs at 5.03 Å", "energy_meV_per_magnetic_atom": -3.3}, {"order": "parallel spins", "energy_meV_per_magnetic_atom": 0}]}, "structure": {"cell": {"a": 7.199, "b": 10.13, "c": 7.277}, "sites": [["Na", "4a", 0, 0, 0], ["Na", "4c", 0.25, 0.25, 0.25], ["Cu", "4b", 0, 0, 0.5], ["Cu", "4d", 0.25, 0.25, 0.75], ["F", "4e", 0, 0.25, 0.8358], ["F", "8h", 0, 0.0925, 0.2734], ["F", "16j", 0.2078, 0.1187, 0.5667]], "relaxed_in": "r²SCAN", "starting_structure": "a calculated one from the Alexandria database"}, "ground_state": {"method": "r²SCAN", "program": "dft", "energy_above_hull_meV_per_atom": 0}, "notes_on_the_results": {"notes": ["By their coarse meshes of k-points, the list's energies can be several meV off.", "Spins are opposed in all of the Cu2–Cu2 pairs at 3.60 Å and in half of the Cu1–Cu2 pairs at 3.60 Å. The spins form alternating (110) layers, 2.9 Å apart. The pairs that F bridges at over 140° are Cu–F–Cu at 3.60 Å (142°), all opposed.", "This is the lowest state found from 12 collinear starts. The list's distances and energies, per Cu, are from rougher runs with fewer k-points, on the structure relaxed from parallel spins. With the two compared states relaxed and with the full k-points, this state lies 17.1 meV per Cu below parallel spins. The list leaves out further states, from +1.9 up.", "In its magnetic order, a distortion strains the crystal by up to 1.0% and shifts atoms by up to 0.03 Å, which is averaged out in the structure that is given. Before that averaging, Cu2 has 6 F (2 at 1.88, 2 at 1.90 and 2 at 1.93 Å)."]}}